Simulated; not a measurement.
{"series": "A free film of a compound in the phase rock salt (Fm-3m) with (110) faces, 5 layers of cations thick, at its crystal's own lattice, bare", "what_changes": "the compound", "about": "These values are gathered from the members' own records, and the series may have further members that aren't given here. A pair of members is compared in the methods that have both. The methods disagree on it if two put it in opposite orders, each by more than any stated margin, and it's otherwise too close to tell if one is within that margin. Signs are counted likewise. A percentage is null where the mean size is within the margin. Agreement between methods doesn't show that they're right.", "quantities": [{"quantity": "the mean surface energy of its two faces, in J/m²", "methods_and_checks": ["Single points, in VASP unless another code is named, on r²SCAN+rVV10 structures that the learned potential PET-MAD searched, at 0 K with static nuclei. One-shot HSE06 is HSE06's energy and levels on r²SCAN+rVV10's orbitals, without self-consistency. r²SCAN+rVV10's bare surface energies, as means over Wulff shapes, against 17 measured on oxides, nearly all by calorimetry on powders: 28% off on average (our mark is 25%), and 7 are too large in size; the changes between them are 79% off (mark 50%), and 37 of 49 go the right way. This missed our marks. The measurements disagree too: monoclinic ZrO2 has 3.45 J/m² by its heat of solution (Radha et al., 2009), and 1.93 by that of adsorbing water (Drazin and Castro, 2015). r²SCAN+rVV10's shifts of the outer atoms, against 18 from diffraction on TiO2, Al2O3, MgO and ZnO: 64% off on average (our mark is 40%), and 12 are too large in size; 16 of 18 have the right sign. This missed our marks. A search with twice the effort, from another seed, found a lower form, by over 0.02 J/m², in 0 of 40 bare films that keep their phase. The largest gain was 0.00 J/m², or 0% of their mean surface energy. The records give the forms so found, but a film with no such start may have missed as much."], "members": [{"member": "GaN", "note": "A film that we count as having left this phase is 1.91 J/m² lower in r²SCAN+rVV10. The gap of the film is closed in r²SCAN+rVV10, so electrons may have moved between its faces or into empty states. Its k-mesh is then too coarse, so its energies and the vacuum's step are unsure, and no band edge is given. Any faces with which it leaves its phase are passed over, so its faces needn't be those that it has at other thicknesses.", "r²SCAN+rVV10": 2.466, "r²SCAN": 2.163, "PBEsol": 2.04, "LDA": 2.23, "one-shot HSE06": 2.23, "HSE06": 2.208}, {"member": "ZnO", "note": "The gap of the film is only 0.06 eV in r²SCAN+rVV10, so electrons may have moved between its faces or into empty states. Its k-mesh is then too coarse, so its energies and the vacuum's step are unsure, and no band edge is given.", "r²SCAN+rVV10": 2.053, "r²SCAN": 1.8, "PBEsol": 1.652, "LDA": 1.879, "one-shot HSE06": 1.682, "HSE06": 1.66}, {"member": "MgO", "r²SCAN+rVV10": 2.717, "r²SCAN": 2.539, "PBEsol": 2.383, "LDA": 2.568, "one-shot HSE06": 2.431, "HSE06": 2.425}], "agreement": {"margin": 0.02, "all methods": {"on_each_member's_sign": {"agree": 3, "disagree": 0}, "on_each_pair's_order": {"agree": 3, "disagree": 0}}, "r²SCAN against r²SCAN+rVV10": {"on_each_member's_sign": {"agree": 3, "disagree": 0}, "on_each_pair's_order": {"agree": 3, "disagree": 0}, "mean_difference": -0.245, "mean_absolute_difference_as_percent_of_the_mean_size": 10.1, "mean_absolute_difference_in_changes_between_members_as_percent_of_their_mean_size": 18.8}, "PBEsol against r²SCAN+rVV10": {"on_each_member's_sign": {"agree": 3, "disagree": 0}, "on_each_pair's_order": {"agree": 3, "disagree": 0}, "mean_difference": -0.387, "mean_absolute_difference_as_percent_of_the_mean_size": 16.0, "mean_absolute_difference_in_changes_between_members_as_percent_of_their_mean_size": 13.9}, "LDA against r²SCAN+rVV10": {"on_each_member's_sign": {"agree": 3, "disagree": 0}, "on_each_pair's_order": {"agree": 3, "disagree": 0}, "mean_difference": -0.186, "mean_absolute_difference_as_percent_of_the_mean_size": 7.7, "mean_absolute_difference_in_changes_between_members_as_percent_of_their_mean_size": 13.1}, "one-shot HSE06 against r²SCAN+rVV10": {"on_each_member's_sign": {"agree": 3, "disagree": 0}, "on_each_pair's_order": {"agree": 3, "disagree": 0}, "mean_difference": -0.298, "mean_absolute_difference_as_percent_of_the_mean_size": 12.3, "mean_absolute_difference_in_changes_between_members_as_percent_of_their_mean_size": 20.3}, "HSE06 against r²SCAN+rVV10": {"on_each_member's_sign": {"agree": 3, "disagree": 0}, "on_each_pair's_order": {"agree": 3, "disagree": 0}, "mean_difference": -0.314, "mean_absolute_difference_as_percent_of_the_mean_size": 13.0, "mean_absolute_difference_in_changes_between_members_as_percent_of_their_mean_size": 20.3}}}, {"quantity": "the film's energy over the compound's usual crystal, in meV per cation", "methods_and_checks": ["Single points, in VASP unless another code is named, on r²SCAN+rVV10 structures that the learned potential PET-MAD searched, at 0 K with static nuclei. One-shot HSE06 is HSE06's energy and levels on r²SCAN+rVV10's orbitals, without self-consistency. r²SCAN+rVV10's bare surface energies, as means over Wulff shapes, against 17 measured on oxides, nearly all by calorimetry on powders: 28% off on average (our mark is 25%), and 7 are too large in size; the changes between them are 79% off (mark 50%), and 37 of 49 go the right way. This missed our marks. The measurements disagree too: monoclinic ZrO2 has 3.45 J/m² by its heat of solution (Radha et al., 2009), and 1.93 by that of adsorbing water (Drazin and Castro, 2015). r²SCAN+rVV10's shifts of the outer atoms, against 18 from diffraction on TiO2, Al2O3, MgO and ZnO: 64% off on average (our mark is 40%), and 12 are too large in size; 16 of 18 have the right sign. This missed our marks. A search with twice the effort, from another seed, found a lower form, by over 0.02 J/m², in 0 of 40 bare films that keep their phase. The largest gain was 0.00 J/m², or 0% of their mean surface energy. The records give the forms so found, but a film with no such start may have missed as much."], "members": [{"member": "GaN", "note": "A film that we count as having left this phase is 1.91 J/m² lower in r²SCAN+rVV10. The gap of the film is closed in r²SCAN+rVV10, so electrons may have moved between its faces or into empty states. Its k-mesh is then too coarse, so its energies and the vacuum's step are unsure, and no band edge is given. Any faces with which it leaves its phase are passed over, so its faces needn't be those that it has at other thicknesses.", "r²SCAN+rVV10": 1642.3, "r²SCAN": 1608.7, "PBEsol": 1513.9, "LDA": 1572.7, "one-shot HSE06": 1672.0, "HSE06": 1661.2}, {"member": "ZnO", "note": "The gap of the film is only 0.06 eV in r²SCAN+rVV10, so electrons may have moved between its faces or into empty states. Its k-mesh is then too coarse, so its energies and the vacuum's step are unsure, and no band edge is given.", "r²SCAN+rVV10": 805.5, "r²SCAN": 780.0, "PBEsol": 755.6, "LDA": 818.4, "one-shot HSE06": 795.4, "HSE06": 797.2}, {"member": "MgO", "r²SCAN+rVV10": 840.8, "r²SCAN": 785.6, "PBEsol": 737.6, "LDA": 794.8, "one-shot HSE06": 752.4, "HSE06": 750.3}], "agreement": {"margin": 3.0, "all methods": {"on_each_member's_sign": {"agree": 3, "disagree": 0}, "on_each_pair's_order": {"agree": 2, "disagree": 1}}, "r²SCAN against r²SCAN+rVV10": {"on_each_member's_sign": {"agree": 3, "disagree": 0}, "on_each_pair's_order": {"agree": 3, "disagree": 0}, "mean_difference": -38.1, "mean_absolute_difference_as_percent_of_the_mean_size": 3.5, "mean_absolute_difference_in_changes_between_members_as_percent_of_their_mean_size": 3.5}, "PBEsol against r²SCAN+rVV10": {"on_each_member's_sign": {"agree": 3, "disagree": 0}, "on_each_pair's_order": {"agree": 2, "disagree": 1}, "mean_difference": -93.8, "mean_absolute_difference_as_percent_of_the_mean_size": 8.6, "mean_absolute_difference_in_changes_between_members_as_percent_of_their_mean_size": 9.4}, "LDA against r²SCAN+rVV10": {"on_each_member's_sign": {"agree": 3, "disagree": 0}, "on_each_pair's_order": {"agree": 2, "disagree": 1}, "mean_difference": -34.2, "mean_absolute_difference_as_percent_of_the_mean_size": 3.9, "mean_absolute_difference_in_changes_between_members_as_percent_of_their_mean_size": 9.9}, "one-shot HSE06 against r²SCAN+rVV10": {"on_each_member's_sign": {"agree": 3, "disagree": 0}, "on_each_pair's_order": {"agree": 2, "disagree": 1}, "mean_difference": -22.9, "mean_absolute_difference_as_percent_of_the_mean_size": 3.9, "mean_absolute_difference_in_changes_between_members_as_percent_of_their_mean_size": 14.1}, "HSE06 against r²SCAN+rVV10": {"on_each_member's_sign": {"agree": 3, "disagree": 0}, "on_each_pair's_order": {"agree": 2, "disagree": 1}, "mean_difference": -26.6, "mean_absolute_difference_as_percent_of_the_mean_size": 3.6, "mean_absolute_difference_in_changes_between_members_as_percent_of_their_mean_size": 13.1}}}, {"quantity": "the mean surface stress, in N/m", "methods_and_checks": ["Single points, in VASP unless another code is named, on r²SCAN+rVV10 structures that the learned potential PET-MAD searched, at 0 K with static nuclei. One-shot HSE06 is HSE06's energy and levels on r²SCAN+rVV10's orbitals, without self-consistency. It hasn't been checked against measurements. A search with twice the effort, from another seed, found a lower form, by over 0.02 J/m², in 0 of 40 bare films that keep their phase. The largest gain was 0.00 J/m², or 0% of their mean surface energy. The records give the forms so found, but a film with no such start may have missed as much."], "members": [{"member": "GaN", "note": "A film that we count as having left this phase is 1.91 J/m² lower in r²SCAN+rVV10. The gap of the film is closed in r²SCAN+rVV10, so electrons may have moved between its faces or into empty states. Its k-mesh is then too coarse, so its energies and the vacuum's step are unsure, and no band edge is given. Any faces with which it leaves its phase are passed over, so its faces needn't be those that it has at other thicknesses.", "r²SCAN+rVV10": 1.84}, {"member": "ZnO", "note": "The gap of the film is only 0.06 eV in r²SCAN+rVV10, so electrons may have moved between its faces or into empty states. Its k-mesh is then too coarse, so its energies and the vacuum's step are unsure, and no band edge is given.", "r²SCAN+rVV10": 2.54}, {"member": "MgO", "r²SCAN+rVV10": 1.25}]}]}